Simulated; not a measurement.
{"formula": "Cu2SiTe3", "space_group": "Imm2", "property": "surface energy and work function", "of": {"face": "(0 1 1)", "terminations": ["Te, with Si at 1.43 Å beneath it as cut", "Cu, with Te at 1.26 Å and Cu at 1.77 Å beneath it as cut"]}, "method": {"name": "r²SCAN+rVV10 on a slab", "program": "dft", "known_error": "In our r²SCAN tests, work functions were 0.2 eV too low on average and up to 0.7 (37 faces of 16 crystals), and five elements' mean surface energies within 21% of measurement; compounds' are untested."}, "notes": ["The surface stress is rough: in our test on one face of a metal, it went from 0.8 to 1.9 N/m with the mesh and the thickness.", "The cut breaks 10.4 Cu–Te (2.55 to 2.56 Å) bonds per nm², for the two new faces together.", "The slab's two sides differ, so its energy and stress are their means, and any pair of numbers is in the order of the terminations.", "The slab is bare and stoichiometric. A learned potential (PET-OMat) chose its cut and starting positions, from which r²SCAN+rVV10 relaxed it, with its middle held. A reconstruction may have been missed, and no other thickness was tried.", "The values leave out spin–orbit coupling.", "The remaining notes are on the crystal's structure and ground state.", "r²SCAN+rVV10 puts Cu's and Ag's filled d levels too high, so such a compound's gap is typically 0.6 to 1.1 eV too narrow, and can close."], "caution": "Some of these results are doubtful; see the notes after them.", "structure": {"cell": {"a": 4.212, "b": 12.439, "c": 5.872}, "sites": [["Cu", "4d", 0, 0.3338, 0], ["Si", "2a", 0, 0, 0.0266], ["Te", "2b", 0, 0.5, 0.2564], ["Te", "4d", 0, 0.1693, 0.2599]], "relaxed_in": "r²SCAN+rVV10", "starting_structure": "a calculated one from the Materials Project", "slab": {"atoms": 18, "thickness_A": 15.9, "surface_cell": {"a": 4.21, "b": 7.19, "gamma": 73.0}}}, "values": {"mean_surface_energy_J_per_m2": 0.57, "work_function_eV": [5.32, 3.82], "mean_tensile_surface_stress_averaged_over_directions_N_per_m": 0.0, "outer_atoms_move_out_from_slab_middle_A": [{"Te": -0.1}, {"Cu": -2.38}]}, "ground_state": {"method": "r²SCAN+rVV10", "program": "dft", "energy_above_hull_meV_per_atom": 24, "magnetic_order": "none"}, "notes_on_the_results": {"notes": ["Relaxing forms new Cu–Cu bonds of 2.67 Å.", "It moves Cu atoms by up to 2.6 Å, so the values are of a face that has rearranged, and may no longer end as it was cut.", "Another cut of this face gives 0.52 J/m², as the mean of its two sides."]}, "run_times": {"this_property": ["The learned potential PET-OMat, first guess at the structure, which DFT may not use (6 atoms): 8 s on 4 vCPUs (AMD EPYC).", "The learned potential PET-OMat, screening and relaxations of candidate slabs, 4 runs (at most 112 atoms): from 40 s (1 face) to 4.0 min (14 faces) on 16 vCPUs (AMD EPYC), summing to 6.7 min.", "r²SCAN+rVV10 relaxation in a fixed cell, 4 runs (cell with vacuum): from 36 s (18 atoms, 63 k-points, 6 steps) to 2.2 min (36 atoms, 30 k-points, 7 steps) on 16 vCPUs (AMD EPYC), summing to 5.2 min.", "r²SCAN+rVV10 single point, 8 runs: from 20 s (6 atoms, 1,216 k-points) to 1.9 min (36 atoms, 56 k-points, cell with vacuum) on 16 vCPUs (AMD EPYC), summing to 6.9 min.", "Together these used 5.0 vCPU-hours.", "These runs were for 4 cuts of its faces together."]}}